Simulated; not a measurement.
{"fragment": "SiF3", "formula": "SiF3", "covered_by": "F*, 18 in the cell, or 14.5 a nm²", "face": "tetragonal MoSi₂(112)", "about": "Part of a network of reactions for the thermal atomic layer deposition of MoSi2 on itself. The slab was cut from the crystal at rev-vdW-DF2's lattice (a = 3.215, c = 7.867 Å), and is 8.3 Å thick, with its lowest 57% of atoms held and Si outermost. In rev-vdW-DF2 it had the lowest surface energy of 19 endings of 9 low-index faces that aren't polar, each in its smallest cell, at chemical potentials midway between those of the film's equilibria with its two neighbouring solids. In rev-vdW-DF2's tests of this slab with Cl, CO and an adatom, a finer k-mesh than the energies' moved an energy of adsorption by up to 0.02 eV (1.8%), a wider cell (where the site was the same) by 0.03 eV (2.3%), and more held layers by 0.09 eV (7.4%), where the percentages are of those energies' mean size. Its outer atoms shift off their symmetric places, in patterns that lie within 0.02 eV a cell of one another. The film is taken to be this form of the crystal, though it may grow in another, or be amorphous.", "method": "Plane-wave PAW DFT in our DFT code. rev-vdW-DF2 made the structures and vibrations, from starts that learned potentials proposed, and r²SCAN+rVV10, optB88-vdW and RPBE are single points on those structures. optB88-vdW is close kin to rev-vdW-DF2, so their agreement shows little. RPBE has no dispersion, so it binds large fragments too weakly, to the slab and to each other. A star marks what is adsorbed. Energies are electronic, with no zero-point energy unless they say so. PET-MAD ran with D3 dispersion. The slab is Mo24Si60, with its lowest 48 atoms held, in a cell of 1.24 nm² by 25 Å, with a dipole correction. Its k-mesh is 2×2 shifted for structures and 3×3 for energies, which are extrapolated from a Gaussian smearing of 0.2 eV. Each energy had a search for lower electronic states. rev-vdW-DF2's also tested for a magnet, and the other methods have spin only where it found one. In a bond or a structure the slab's atoms are marked (s) and the layer's (l), and z is from the slab's highest atom under the layer alone. Atoms count as bonded within 1.22 times the sum of their covalent radii plus 0.1 Å, and hollows of different stacking aren't told apart. Wavenumbers are with the slab held still, so by the reduced mass the stretch of a bond to one of its atoms is too low, by up to about half where that atom is much the lighter. The layer is held still too, so the stretch of a heavy atom's bond to one of its light atoms can be several times too low. The layer's copies are spectators, and whatever the equation names is added to them. Every structure has that same count, which stay whole on the slab but are arranged anew, and its energy is taken against the layer alone, as its own search arranged it, which needn't be the lowest way. What is added can squeeze the spectators into the rest of a small cell, which can cost more than on a wide face at this coverage. Only a metal atom that is added, bare or in a complex, may bond to spectators, and not if one of its ligands is their like. Any other bond to one counts as another species, and so as another step. Whether such a layer would form, or last at a process's temperature, isn't tested here.", "the_layer_alone_in_rev-vdW-DF2": {"copies_by_their_bonds": {"F to 1 Si": 13, "F to 1 Mo and 1 Si": 3, "F to 2 Si": 2}, "it_rebuilds_the_face": "It moves atoms of the slab by up to about 1.5 Å."}, "known_errors": ["Against 9 binding energies of H, O and small molecules on Ru, Rh and Ir, derived from measurements, the mean absolute error was 0.33 eV (29% of the mean size) in rev-vdW-DF2, 0.49 (43%) in r²SCAN+rVV10, 0.33 (29%) in optB88-vdW and 0.29 (25%) in RPBE. In rev-vdW-DF2, all of them were too strong. RPBE's error is mostly that of NH₃ and two alkanes, which it binds too weakly or not at all. In rev-vdW-DF2, 7 differences between them of over 0.2 eV (0.61 on average) were 25% off, and 100% had the right sign. So rev-vdW-DF2 missed our pass mark (0.2 eV and 25%, with differences under 50% off and 85% right in sign). Trends between faces are barely tested. No measured case had a halogen, a precursor or a large ligand, or was on Mo or a compound.", "That check is of clean faces. Among spectators only two values were checked, water's binding among O on Ru and CO's barrier to burning among O on Rh (with 0.44 of a layer, against the measured 0.5), and the mean absolute error was 0.18 eV (20% of the mean size) in rev-vdW-DF2, 0.33 (37%) in r²SCAN+rVV10, 0.18 (21%) in optB88-vdW and 0.27 (30%) in RPBE. These are too few for a pass.", "A lower arrangement may exist. A fragment that is no step's reactant has seldom had such a start.", "Of 161 random states and tops on covered faces, a search twice as long from another seed found one lower by over 0.1 eV for 29 (18%), by 1.12 eV at most, and only a higher one for 25. It found one for 1 of the 2 that had none.", "In 14 random cases with no spin in the narrower cells, VASP's r²SCAN+rVV10 gave the saddles' heights over their two ends within 0.008 eV of this program's on average (1.0% of their mean size), and 0.04 eV at worst."], "search": "The learned potential PET-MAD relaxed 56 starts, and then 32 changes to the lowest. Some were set aside, as one of the slab's atoms left its site (20 starts); a spectator rose out of contact with the slab (7 starts); it bonded to a spectator (4 starts); it broke up (2 starts). Another learned potential relaxed the lowest again. DFT relaxed 5 of the proposed structures.", "reaction": "3 HF(g) + SiH4(g) → SiF3* + 3.5 H2(g)", "its_energy_eV": {"covered": {"rev-vdW-DF2": -3.35, "r²SCAN+rVV10": -3.76, "optB88-vdW": -3.62, "RPBE": -2.09, "range": "1.67 eV, 52% of their mean size (0.41 eV without RPBE)", "signs": "agree"}, "clean": {"rev-vdW-DF2": -4.62, "r²SCAN+rVV10": -4.94, "optB88-vdW": -4.82, "RPBE": -3.95}}, "rise_from_the_clean_face_eV": {"rev-vdW-DF2": 1.27, "r²SCAN+rVV10": 1.18, "optB88-vdW": 1.2, "RPBE": 1.86, "range": "0.68 eV, 49% of their mean size (0.09 eV without RPBE)", "signs": "agree"}, "in_rev-vdW-DF2": {"bonded": "Si to 1 Si", "bonded_on_the_clean_face": "Si to 1 Si", "bonds_to_the_slab_Å": {"Si2–Si(s)": [2.39]}, "own_bonds_Å": {"F1–Si2": 1.59, "Si2–F3": 1.58, "Si2–F4": 1.58}, "bader_charge_e": 0.04, "bader_charges_e": {"F1": -0.84, "Si2": 2.53, "F3": -0.83, "F4": -0.83}, "work_function_eV": {"the_layer_alone": 6.87, "with_it": 7.0}, "wavenumbers_cm-1": "35 63 88 146 155 161 294 308 429 796 924 940", "to_the_nearest_spectators_Å": ["F3–F(l) 2.72", "F1–F(l) 2.99", "Si2–F(l) 3.02"], "structure_Å": "F1 0.00 0.00 2.06; Si2 1.51 0.45 1.82; F3 1.73 1.85 2.53; F4 2.45 -0.59 2.56; Si(s) 1.82 0.60 -0.55; F(l) 1.32 3.95 0.84; F(l) -0.84 -1.81 -0.16; F(l) 4.40 0.62 0.97"}, "doubts": ["Some of these results are doubtful; see the notes after them."], "notes_on_the_results": {"doubts": ["SiF3*, with the layer, moves an atom of the slab by about 1.28 Å, so it doesn't simply lie on the face as that was cut.", "In rev-vdW-DF2 1 of 5 starts of SiF3* didn't stay as they were. The lowest of those moved an atom of the surface by 2.1 Å, 0.30 eV above the given state."]}, "run_times": ["a search for a fragment's layers with the learned potential PET-MAD (113 atoms): 2,383 s on 16 vCPUs (AMD EPYC).", "anneals by molecular dynamics, and relaxations with a learned potential, and not DFT (102 atoms): 85 s on one shared H100.", "relaxations with a learned potential, and not DFT, 2 runs (102 to 106 atoms): 2 to 3 s each on one shared H100.", "rev-vdW-DF2 relaxation of a slab in our DFT code, 10 runs (102 to 106 atoms): 77 to 161 s each on 16 vCPUs (AMD EPYC, Intel Xeon).", "rev-vdW-DF2 single point on a slab in our DFT code, with a search for lower electronic states, 3 runs (102 to 106 atoms): 19 to 248 s each on 16 vCPUs (AMD EPYC).", "a search for a fragment's poses with the learned potential PET-MAD (88 atoms): 224 s on 16 vCPUs (AMD EPYC).", "a search for a fragment's poses among spectators with the learned potential PET-MAD (106 atoms): 1,083 s on 16 vCPUs (Intel Xeon).", "r²SCAN+rVV10 single point on a slab in our DFT code, with a search for lower electronic states, 2 runs (102 to 106 atoms): 132 to 156 s each on 16 vCPUs (AMD EPYC).", "optB88-vdW single point on a slab in our DFT code, with a search for lower electronic states, 2 runs (102 to 106 atoms): 37 to 68 s each on 16 vCPUs (AMD EPYC).", "RPBE single point on a slab in our DFT code, with a search for lower electronic states, 2 runs (102 to 106 atoms): 23 to 49 s each on 16 vCPUs (AMD EPYC, Intel Xeon).", "rev-vdW-DF2 force constants of an adsorbate by finite differences in our DFT code (106 atoms): 381 s on 16 vCPUs (Intel Xeon)."]}